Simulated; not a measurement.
{"series": "Ions by the loss of H from MH(NEtMe), in the gas", "what_changes": "the central atom, M", "about": "These values are gathered from the members' own records, and the series may have further members that aren't given here. A pair of members is compared in the methods that have both. The methods disagree on it if two put it in opposite orders, each by more than any stated margin, and it's otherwise too close to tell if one is within that margin. Signs are counted likewise. A percentage is null where the mean size is within the margin. Agreement between methods doesn't show that they're right.", "quantities": [{"quantity": "the threshold at 0 K of dissociative attachment, with the electron on what is lost, in eV", "methods_and_checks": ["A threshold is the least energy that an electron has to bring for the parts at rest, with no barrier or resonance calculated, and a negative one means that the step gives out energy. Single points in PySCF, in a triple-zeta basis with diffuse functions (quadruple zeta for CCSD(T)), on ωB97X-D3(BJ) structures, with a shared spin–orbit shift and, unless the value is vertical, zero-point energy. A member may never have been made. Each ion has the lowest form that any start reached. Other isomers weren't searched for, and may lie lower. Thresholds of attachment aren't checked against measurements."], "members": [{"member": "e⁻ + MgH(NEtMe) → Mg(NEtMe) + H⁻", "ωB97M-V": 2.35, "PBE0-D3(BJ)": 2.22, "r²SCAN-D4": 2.17, "B2GP-PLYP-D3(BJ)": 2.37, "CCSD(T)": 2.28}, {"member": "e⁻ + ZnH(NEtMe) → Zn(NEtMe) + H⁻", "ωB97M-V": 2.77, "PBE0-D3(BJ)": 2.78, "r²SCAN-D4": 2.75, "B2GP-PLYP-D3(BJ)": 2.9, "CCSD(T)": 2.8}, {"member": "e⁻ + BH(NEtMe) → B(NEtMe) + H⁻", "ωB97M-V": 2.09, "PBE0-D3(BJ)": 2.54, "r²SCAN-D4": 2.58, "B2GP-PLYP-D3(BJ)": 2.5, "CCSD(T)": 2.18}, {"member": "e⁻ + AlH(NEtMe) → Al(NEtMe) + H⁻", "ωB97M-V": 0.85, "PBE0-D3(BJ)": 1.21, "r²SCAN-D4": 1.31, "B2GP-PLYP-D3(BJ)": 1.22, "CCSD(T)": 1.03}, {"member": "e⁻ + GaH(NEtMe) → Ga(NEtMe) + H⁻", "ωB97M-V": 0.5, "PBE0-D3(BJ)": 0.71, "r²SCAN-D4": 0.77, "B2GP-PLYP-D3(BJ)": 0.73, "CCSD(T)": 0.57}, {"member": "e⁻ + InH(NEtMe) → In(NEtMe) + H⁻", "ωB97M-V": 0.34, "PBE0-D3(BJ)": 0.47, "r²SCAN-D4": 0.5, "B2GP-PLYP-D3(BJ)": 0.4, "CCSD(T)": 0.3}, {"member": "e⁻ + SH(NEtMe) → S(NEtMe) + H⁻", "ωB97M-V": 2.15, "PBE0-D3(BJ)": 2.2, "r²SCAN-D4": 2.09, "B2GP-PLYP-D3(BJ)": 2.29, "CCSD(T)": 2.22}, {"member": "e⁻ + SeH(NEtMe) → Se(NEtMe) + H⁻", "ωB97M-V": 1.95, "PBE0-D3(BJ)": 2.03, "r²SCAN-D4": 1.93, "B2GP-PLYP-D3(BJ)": 2.1, "CCSD(T)": 2.04}, {"member": "e⁻ + TeH(NEtMe) → Te(NEtMe) + H⁻", "ωB97M-V": 1.75, "PBE0-D3(BJ)": 1.83, "r²SCAN-D4": 1.73, "B2GP-PLYP-D3(BJ)": 1.89, "CCSD(T)": 1.81}], "agreement": {"margin": 0.05, "all methods": {"on_each_member's_sign": {"agree": 9, "disagree": 0}, "on_each_pair's_order": {"agree": 33, "disagree": 2, "too_close_to_tell": 1}}, "PBE0-D3(BJ) against ωB97M-V": {"on_each_member's_sign": {"agree": 9, "disagree": 0}, "on_each_pair's_order": {"agree": 33, "disagree": 2, "too_close_to_tell": 1}, "mean_difference": 0.138, "mean_absolute_difference_as_percent_of_the_mean_size": 10.2, "mean_absolute_difference_in_changes_between_members_as_percent_of_their_mean_size": 20.5}, "r²SCAN-D4 against ωB97M-V": {"on_each_member's_sign": {"agree": 9, "disagree": 0}, "on_each_pair's_order": {"agree": 34, "disagree": 2}, "mean_difference": 0.12, "mean_absolute_difference_as_percent_of_the_mean_size": 11.4, "mean_absolute_difference_in_changes_between_members_as_percent_of_their_mean_size": 27.5}, "B2GP-PLYP-D3(BJ) against ωB97M-V": {"on_each_member's_sign": {"agree": 9, "disagree": 0}, "on_each_pair's_order": {"agree": 34, "disagree": 2}, "mean_difference": 0.183, "mean_absolute_difference_as_percent_of_the_mean_size": 11.2, "mean_absolute_difference_in_changes_between_members_as_percent_of_their_mean_size": 14.8}, "CCSD(T) against ωB97M-V": {"on_each_member's_sign": {"agree": 9, "disagree": 0}, "on_each_pair's_order": {"agree": 35, "disagree": 0, "too_close_to_tell": 1}, "mean_difference": 0.0533, "mean_absolute_difference_as_percent_of_the_mean_size": 4.7, "mean_absolute_difference_in_changes_between_members_as_percent_of_their_mean_size": 8.3}}}, {"quantity": "the threshold at 0 K of dissociative ionisation, in eV", "methods_and_checks": ["A threshold is the least energy that an electron has to bring for the parts at rest, with no barrier or resonance calculated, and a negative one means that the step gives out energy. Single points in PySCF, in a triple-zeta basis with diffuse functions (quadruple zeta for CCSD(T)), on ωB97X-D3(BJ) structures, with a shared spin–orbit shift and, unless the value is vertical, zero-point energy. A member may never have been made. Each ion has the lowest form that any start reached. Other isomers weren't searched for, and may lie lower. The check that follows covers only the members that are marked as within it. On 16 measured thresholds of dissociative ionisation (of halomethanes, three hydrides and three carbonyls), ωB97M-V is off by a mean of 0.25 eV (2.1%), which passes the limit of 3% that was set beforehand, as do its trends."], "members": [{"member": "e⁻ + MgH(NEtMe) → Mg(NEtMe)⁺ (rearranged) + H + 2 e⁻", "note": "Mg(NEtMe)⁺ has 1 new Mg–C contact at a bonding distance (2.33 Å). So this value isn't comparable with an intact ion's.", "ωB97M-V": 9.63, "PBE0-D3(BJ)": 9.5, "r²SCAN-D4": 9.53, "B2GP-PLYP-D3(BJ)": 9.53, "CCSD(T)": 9.6}, {"member": "e⁻ + ZnH(NEtMe) → Zn(NEtMe)⁺ + H + 2 e⁻", "note": "In ωB97M-V the form found of Zn(NEtMe)⁺ lies 1.65 eV above Zn and NEtMe⁺ (rearranged), so it's at best metastable, and a loose complex of those would be lower.", "ωB97M-V": 10.72, "PBE0-D3(BJ)": 10.4, "r²SCAN-D4": 10.49, "B2GP-PLYP-D3(BJ)": 10.58, "CCSD(T)": 10.82}, {"member": "e⁻ + BH(NEtMe) → B(NEtMe)⁺ + H + 2 e⁻", "ωB97M-V": 10.96, "PBE0-D3(BJ)": 10.85, "r²SCAN-D4": 10.88, "B2GP-PLYP-D3(BJ)": 10.97, "CCSD(T)": 11.05}, {"member": "e⁻ + AlH(NEtMe) → Al(NEtMe)⁺ + H + 2 e⁻", "ωB97M-V": 9.23, "PBE0-D3(BJ)": 9.39, "r²SCAN-D4": 9.6, "B2GP-PLYP-D3(BJ)": 9.44, "CCSD(T)": 9.57}, {"member": "e⁻ + GaH(NEtMe) → Ga(NEtMe)⁺ + H + 2 e⁻", "ωB97M-V": 8.55, "PBE0-D3(BJ)": 8.5, "r²SCAN-D4": 8.69, "B2GP-PLYP-D3(BJ)": 8.59, "CCSD(T)": 8.74}, {"member": "e⁻ + InH(NEtMe) → In(NEtMe)⁺ + H + 2 e⁻", "ωB97M-V": 7.9, "PBE0-D3(BJ)": 7.74, "r²SCAN-D4": 7.9, "B2GP-PLYP-D3(BJ)": 7.74, "CCSD(T)": 7.93}, {"member": "e⁻ + SH(NEtMe) → S(NEtMe)⁺ + H + 2 e⁻", "ωB97M-V": 10.47, "PBE0-D3(BJ)": 10.44, "r²SCAN-D4": 10.39, "B2GP-PLYP-D3(BJ)": 10.34, "CCSD(T)": 10.43}, {"member": "e⁻ + SeH(NEtMe) → Se(NEtMe)⁺ + H + 2 e⁻", "ωB97M-V": 10.34, "PBE0-D3(BJ)": 10.26, "r²SCAN-D4": 10.22, "B2GP-PLYP-D3(BJ)": 10.13, "CCSD(T)": 10.23}, {"member": "e⁻ + TeH(NEtMe) → Te(NEtMe)⁺ + H + 2 e⁻", "note": "The triplet of Te(NEtMe)⁺ lies too close to its singlet to be sure of its spin. In ωB97M-V, Te(NEtMe)⁺ is a mixture of spins (⟨S²⟩ is 0.25, against 0.00 for a pure singlet), and no energy is corrected for that.", "ωB97M-V": 9.92, "PBE0-D3(BJ)": 9.78, "r²SCAN-D4": 9.72, "B2GP-PLYP-D3(BJ)": 9.71, "CCSD(T)": 9.79}], "agreement": {"margin": 0.05, "all methods": {"on_each_member's_sign": {"agree": 9, "disagree": 0}, "on_each_pair's_order": {"agree": 34, "disagree": 1, "too_close_to_tell": 1}}, "PBE0-D3(BJ) against ωB97M-V": {"on_each_member's_sign": {"agree": 9, "disagree": 0}, "on_each_pair's_order": {"agree": 35, "disagree": 0, "too_close_to_tell": 1}, "mean_difference": -0.0956, "mean_absolute_difference_as_percent_of_the_mean_size": 1.3, "mean_absolute_difference_in_changes_between_members_as_percent_of_their_mean_size": 11.6}, "r²SCAN-D4 against ωB97M-V": {"on_each_member's_sign": {"agree": 9, "disagree": 0}, "on_each_pair's_order": {"agree": 35, "disagree": 1}, "mean_difference": -0.0333, "mean_absolute_difference_as_percent_of_the_mean_size": 1.5, "mean_absolute_difference_in_changes_between_members_as_percent_of_their_mean_size": 16.8}, "B2GP-PLYP-D3(BJ) against ωB97M-V": {"on_each_member's_sign": {"agree": 9, "disagree": 0}, "on_each_pair's_order": {"agree": 36, "disagree": 0}, "mean_difference": -0.0767, "mean_absolute_difference_as_percent_of_the_mean_size": 1.4, "mean_absolute_difference_in_changes_between_members_as_percent_of_their_mean_size": 12.8}, "CCSD(T) against ωB97M-V": {"on_each_member's_sign": {"agree": 9, "disagree": 0}, "on_each_pair's_order": {"agree": 35, "disagree": 0, "too_close_to_tell": 1}, "mean_difference": 0.0489, "mean_absolute_difference_as_percent_of_the_mean_size": 1.2, "mean_absolute_difference_in_changes_between_members_as_percent_of_their_mean_size": 14.5}}}, {"quantity": "the threshold at 0 K of dissociative attachment, with the electron on what remains, in eV", "methods_and_checks": ["A threshold is the least energy that an electron has to bring for the parts at rest, with no barrier or resonance calculated, and a negative one means that the step gives out energy. Single points in PySCF, in a triple-zeta basis with diffuse functions (quadruple zeta for CCSD(T)), on ωB97X-D3(BJ) structures, with a shared spin–orbit shift and, unless the value is vertical, zero-point energy. A member may never have been made. Each ion has the lowest form that any start reached. Other isomers weren't searched for, and may lie lower. Thresholds of attachment aren't checked against measurements."], "members": [{"member": "e⁻ + MgH(NEtMe) → Mg(NEtMe)⁻ + H", "ωB97M-V": 1.94, "PBE0-D3(BJ)": 1.73, "r²SCAN-D4": 1.85, "B2GP-PLYP-D3(BJ)": 1.85, "CCSD(T)": 1.83}, {"member": "e⁻ + ZnH(NEtMe) → Zn(NEtMe)⁻ + H", "ωB97M-V": 2.15, "PBE0-D3(BJ)": 2.06, "r²SCAN-D4": 2.11, "B2GP-PLYP-D3(BJ)": 2.1, "CCSD(T)": 2.15}, {"member": "e⁻ + InH(NEtMe) → In(NEtMe)⁻ + H", "ωB97M-V": 1.01, "PBE0-D3(BJ)": 0.85, "r²SCAN-D4": 0.92, "B2GP-PLYP-D3(BJ)": 0.85, "CCSD(T)": 0.9}, {"member": "e⁻ + SH(NEtMe) → S(NEtMe)⁻ + H", "ωB97M-V": 1.71, "PBE0-D3(BJ)": 1.7, "r²SCAN-D4": 1.66, "B2GP-PLYP-D3(BJ)": 1.65, "CCSD(T)": 1.65}, {"member": "e⁻ + SeH(NEtMe) → Se(NEtMe)⁻ + H", "ωB97M-V": 1.27, "PBE0-D3(BJ)": 1.26, "r²SCAN-D4": 1.24, "B2GP-PLYP-D3(BJ)": 1.21, "CCSD(T)": 1.22}, {"member": "e⁻ + TeH(NEtMe) → Te(NEtMe)⁻ + H", "ωB97M-V": 0.87, "PBE0-D3(BJ)": 0.85, "r²SCAN-D4": 0.85, "B2GP-PLYP-D3(BJ)": 0.83, "CCSD(T)": 0.83}], "agreement": {"margin": 0.05, "all methods": {"on_each_member's_sign": {"agree": 6, "disagree": 0}, "on_each_pair's_order": {"agree": 13, "disagree": 0, "too_close_to_tell": 2}}, "PBE0-D3(BJ) against ωB97M-V": {"on_each_member's_sign": {"agree": 6, "disagree": 0}, "on_each_pair's_order": {"agree": 13, "disagree": 0, "too_close_to_tell": 2}, "mean_difference": -0.0833, "mean_absolute_difference_as_percent_of_the_mean_size": 5.6, "mean_absolute_difference_in_changes_between_members_as_percent_of_their_mean_size": 15.8}, "r²SCAN-D4 against ωB97M-V": {"on_each_member's_sign": {"agree": 6, "disagree": 0}, "on_each_pair's_order": {"agree": 15, "disagree": 0}, "mean_difference": -0.0533, "mean_absolute_difference_as_percent_of_the_mean_size": 3.6, "mean_absolute_difference_in_changes_between_members_as_percent_of_their_mean_size": 5.6}, "B2GP-PLYP-D3(BJ) against ωB97M-V": {"on_each_member's_sign": {"agree": 6, "disagree": 0}, "on_each_pair's_order": {"agree": 14, "disagree": 0, "too_close_to_tell": 1}, "mean_difference": -0.0767, "mean_absolute_difference_as_percent_of_the_mean_size": 5.1, "mean_absolute_difference_in_changes_between_members_as_percent_of_their_mean_size": 7.5}, "CCSD(T) against ωB97M-V": {"on_each_member's_sign": {"agree": 6, "disagree": 0}, "on_each_pair's_order": {"agree": 15, "disagree": 0}, "mean_difference": -0.0617, "mean_absolute_difference_as_percent_of_the_mean_size": 4.1, "mean_absolute_difference_in_changes_between_members_as_percent_of_their_mean_size": 8.0}}}]}